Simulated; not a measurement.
{"formula": "MgMoO4", "space_group": "P2/c", "property": "elastic stiffness", "method": {"name": "r²SCAN, from the stresses under strains of about 1% with the atoms relaxed, at 0 K", "program": "dft", "known_error": "In our tests of r²SCAN on semiconductors and insulators without moments, the bulk modulus was typically 6% from the measured one (167 crystals), and the shear modulus 4%, mostly too high (57)."}, "notes": ["The constants are the independent ones, in Voigt's notation, with x along a and y in the plane of a and b.", "The remaining notes are on the crystal's structure and ground state.", "The gap in r²SCAN is typically 20 to 30% too narrow, by our tests."], "caution": "The crystal's structure or ground state is in some doubt; see the notes after the results.", "structure": {"cell": {"a": 4.69, "b": 5.701, "c": 4.884, "beta": 89.97}, "sites": [["Mg", "2e", 0, 0.1768, 0.25], ["Mo", "2f", 0.5, 0.6895, 0.25], ["O", "4g", 0.2438, 0.1217, 0.5975], ["O", "4g", 0.2836, 0.3932, 0.0592]], "relaxed_in": "r²SCAN", "starting_structure": "a calculated one from the Materials Cloud three-dimensional crystals database, as copied in the data set Massive Atomic Diversity"}, "values": {"bulk_modulus_GPa": null, "shear_modulus_GPa": null, "young_modulus_GPa": null, "poisson_ratio": null, "elastically_stable": false, "elastic_constants_GPa": {"C11": 226, "C12": 95.9, "C13": 102, "C22": 208, "C23": 89.3, "C33": 282, "C44": 52.0, "C55": 89.3, "C66": 23.9, "C15": 10.5, "C25": -6.6, "C35": 22.4, "C46": -39.8}, "density_g_per_cm3": 4.69}, "ground_state": {"method": "r²SCAN", "program": "dft", "energy_above_hull_meV_per_atom": 6, "magnetic_order": "none"}, "notes_on_the_results": {"notes": ["The crystal is mechanically unstable, and has no moduli: a strain in the proportions ε₄ = 0.7, ε₆ = 1 lowers its energy.", "The remaining notes are on the crystal's structure and ground state.", "The crystal lies 6 meV per atom above another structure of this formula, a measured one (COD 2300504) in space group C2/m."]}, "run_times": {"this_property": ["r²SCAN relaxation in a fixed cell for the elastic constants, 9 runs (12 atoms, 150 k-points): from 11 s (6 steps) to 38 s (8 steps) on 16 vCPUs, summing to 3.3 min."]}}